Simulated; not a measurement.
{"formula": "MgZnSe2", "space_group": "P3m1", "property": "quasiparticle band gap", "method": {"name": "G₀W₀ from r²SCAN, without phonons or spin–orbit coupling, but for the values that name the coupling", "program": "dft", "known_error": "In our tests on 44 semiconductors without heavy atoms, none an oxide, G₀W₀ from r²SCAN missed the measured band gap by 0.15 eV on average, and was more often too wide."}, "notes": ["For the gap with spin–orbit coupling, each band edge is moved as the coupling moves it in r²SCAN.", "Excitons absorb light below this gap: by some tens of meV in a covalent semiconductor, by up to several tenths of an eV in an oxide, and by 1 to 4 eV where molecular ions or separate groups, such as NO₂⁻ or VO₄³⁻, hold them.", "The DFT code gives the quasiparticle levels, and our own scripts extrapolate them in plane waves and k-points and interpolate them onto a denser mesh of k-points."], "caution": "The crystal's structure or ground state is in some doubt; see the notes after the results.", "values": {"band_gap_eV": 3.33, "gap_type": "direct", "valence_top_at": "Γ", "conduction_bottom_at": "Γ", "least_direct_gap_eV": 3.33, "numerical_error_eV": 0.06, "quasiparticle_weight_at_valence_top": 0.78, "quasiparticle_weight_at_conduction_bottom": 0.81, "gap_between_the_same_states_in_r²SCAN_eV": 2.28, "gap_between_the_same_states_with_bare_exchange_eV": 8.7, "band_gap_with_spin_orbit_eV": 3.21, "least_direct_gap_with_spin_orbit_eV": 3.21}, "structure": {"cell": {"a": 4.086, "c": 6.706}, "sites": [["Mg", "1a", 0, 0, 0], ["Zn", "1b", "1/3", "2/3", 0.4989], ["Se", "1a", 0, 0, 0.6157], ["Se", "1b", "1/3", "2/3", 0.1341]], "relaxed_in": "r²SCAN+rVV10", "starting_structure": "a calculated one from the Open Quantum Materials Database"}, "ground_state": {"method": "r²SCAN+rVV10", "program": "dft", "energy_above_hull_meV_per_atom": 33, "band_gap_eV": 2.24, "magnetic_order": "none"}, "notes_on_the_results": {"notes": ["G₀W₀ starts from r²SCAN without rVV10, whose gap on this structure is 2.28 eV.", "On 100 k-points, with the screening and the empty bands cut off at 100 eV, G₀W₀'s gap is an unconverged 3.25 eV. Extrapolating the mesh, from 48 and 100 points, changes that by +0.02 eV. Extrapolating the basis, by runs with harder PAW files and cutoffs of up to 400 eV on a coarser mesh, and by a remainder that is fitted to higher cutoffs in small cells, changes it by +0.07 eV. The numerical error is about ±0.06 eV, mostly from the basis.", "The remaining notes are on the crystal's structure and ground state.", "Another structure of this formula, one from Alexandria in space group Pna2_1, lies 9 meV per atom below the crystal."]}, "run_times": {"this_property": ["G₀W₀@r²SCAN quasiparticle energies with their ground state, 5 runs (4 atoms): from 5 s (2×2×2 k-mesh, 247 bands, 100 eV screening cutoff) to 25 s (100 k-points, 247 bands, 100 eV screening cutoff) on 4 vCPUs (AMD EPYC), summing to 74 s.", "G₀W₀@r²SCAN quasiparticle energies with their ground state (4 atoms, 2×2×2 k-mesh, 1,792 bands, 400 eV screening cutoff): 25 s on 16 vCPUs (AMD EPYC).", "r²SCAN+rVV10 single point with band energies (4 atoms, 144 k-points, bands at 14 k-points): 10 s on 4 vCPUs (AMD EPYC).", "r²SCAN single point, 2 runs (4 atoms): 5 s (450 k-points) and 6 s (144 k-points) on 4 vCPUs (AMD EPYC).", "r²SCAN single point with band energies, 2 runs (4 atoms, 144 k-points): 4 s (bands at 4 k-points) and 6 s (bands at 82 k-points) on 4 vCPUs (AMD EPYC).", "r²SCAN+SOC single point with band energies (4 atoms, 144 k-points, with a search for the band edges over many further k-points): 6 s on 16 vCPUs (AMD EPYC).", "Together these used 15 vCPU-minutes."]}}